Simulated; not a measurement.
{"material": "amorphous As₃₈Se₃₇Te₂₅", "family": "infrared chalcogenide glasses", "design": {"base": "Se", "second": "Te", "second_percent": 25, "third": "As", "third_percent": 38, "fourth": null, "fourth_percent": 0}, "nominal_atomic_percent": {"As": 38.0, "Se": 37.0, "Te": 25.0}, "method": "One cell of this glass, which learned potentials quenched from the melt and DFT then relaxed. One cell's values scatter about the glass's. The melts were cooled under a load, which was chosen to bring six trial glasses near their measured densities. So fast a quench leaves more disorder than a real glass has, and the composition may really crystallise or unmix. VASP then calculated the cells in r²SCAN+rVV10 at one k-point, without spin. A cell counts as relaxed if no force is over 0.15 eV/Å. A learned potential proposes how the ions follow a strain or a field, and directions in which it slides are pinned. That can leave one cell's modulus a fifth too high. The moduli are Voigt's averages, an upper bound. Neighbours are counted within 0.4 Å of the sum of their covalent radii but not across four-membered rings, and their means are over the atoms. The mean bond length averages each kind of bond's median. The formation energy is from the elements' crystals and molecules, whose runs had their own cutoff and k-meshes, with no correction. The electrons' responses are plain r²SCAN's. The spectrum is of independent electrons on a finer mesh, with the empty bands raised by HSE06's shift. Tauc's line is fitted where α is 100,000 to 400,000 per cm. The index is at 1550 nm, from that spectrum alone. The index leaves out the defects' absorption, below the Tauc gap or under 0.25 eV in r²SCAN. A nearly gapless cell's index can be a fifth from the others'.", "check_against_measurements": {"summary": "Against measurements on chalcogenide films and glasses, this method's mean error, and its root-mean-square error in a change, were: density 3% low and 4% (32 cases, and 1 with no value); Young's modulus 14% low and 20% (32 cases); index 7% high and 11% (18 cases); dielectric constant κ 4% high and 24% (8 cases, and 2 with no value); Tauc gap 22% low and 29% (27 cases). Over amorphous materials of all sorts, they were 1% high and 2% for 50 bond lengths, and 1% high and 13% for 53 coordination numbers. Between like materials the Tauc gap did no better than predicting no change. There were too few cases to judge dielectric constant κ. No formation energy or thermal conductivity was compared.", "properties": {"density": {"bar": "met", "least_change_taken_as_resolved": "10%"}, "Young's modulus": {"bar": "missed, with an error in a change of 20%, against a bar of 13% and 44% for predicting no change", "least_change_taken_as_resolved": "22%"}, "refractive index": {"bar": "missed, with an error in a change of 11%, against a bar of 3.5% and 22% for predicting no change", "least_change_taken_as_resolved": "13%"}, "mean bond length": {"bar": "missed, with an error in a change of 2.7% among films, against a bar of 2% and 22% for predicting no change", "least_change_taken_as_resolved": "4%"}, "mean coordination number": {"bar": "missed, with an error in a change of 13% (15% among films), against a bar of 10% and 69% for predicting no change", "least_change_taken_as_resolved": "17%"}}, "failed": {"Tauc gap, between like materials": "an error in a change of 29%, against a bar of 9% and 24% for predicting no change"}}, "atoms_in_the_cell": {"As": 38, "Se": 37, "Te": 25}, "density_g_per_cm3": 4.859, "youngs_modulus_gpa": 16.784, "mean_coordination": 2.38, "mean_bond_length_angstrom": 2.513, "formation_energy_ev_per_atom": 0.022, "static_dielectric_constant": 14.482, "refractive_index": 3.304, "tauc_gap_ev": 1.029, "bulk_modulus_gpa": 14.823, "shear_modulus_gpa": 6.4, "electronic_dielectric_constant": 10.168, "hse06_gap_between_levels_at_gamma_ev": 1.35, "failures": [], "structure_from_the_learned_potential": {"cubic_cell_side_angstrom": 14.419, "positions_angstrom": {"As": [[1.355, 6.389, 12.607], [3.732, 7.345, 7.488], [9.274, 12.335, 1.834], [0.39, 9.853, 10.324], [11.966, 11.512, 4.523], [14.407, 4.441, 4.44], [7.496, 3.447, 7.337], [12.451, 6.668, 12.768], [5.328, 1.809, 14.253], [11.578, 13.2, 10.652], [11.531, 6.817, 5.746], [8.742, 5.515, 1.598], [4.745, 7.314, 12.851], [4.571, 11.401, 3.53], [12.827, 13.992, 7.719], [7.486, 13.417, 4.504], [5.729, 12.693, 13.878], [7.791, 13.991, 6.956], [4.619, 4.054, 9.137], [11.635, 2.264, 0.257], [5.606, 9.627, 1.153], [12.709, 7.183, 10.344], [1.076, 10.811, 3.467], [11.033, 5.627, 9.528], [6.108, 9.957, 4.817], [2.984, 4.985, 7.519], [13.52, 8.507, 1.243], [8.376, 3.532, 12.98], [7.512, 4.833, 11.048], [13.488, 1.689, 12.995], [0.113, 4.069, 1.313], [6.871, 7.046, 8.509], [3.06, 12.147, 10.823], [3.466, 2.849, 4.602], [11.409, 2.186, 9.356], [9.21, 6.666, 10.869], [8.654, 7.676, 4.528], [13.601, 13.477, 4.59]], "Se": [[1.032, 13.434, 10.928], [12.153, 0.667, 5.683], [13.109, 10.58, 8.766], [10.081, 6.592, 13.095], [8.171, 11.082, 4.515], [5.766, 6.528, 6.403], [5.376, 2.329, 7.612], [10.637, 0.873, 11.264], [12.887, 1.129, 2.026], [13.681, 1.433, 9.008], [7.137, 6.477, 3.099], [6.792, 1.796, 12.332], [0.774, 10.206, 1.125], [4.593, 7.494, 0.83], [2.625, 8.381, 12.26], [9.738, 12.609, 7.246], [12.179, 4.501, 0.973], [2.244, 10.674, 9.064], [3.04, 9.57, 4.031], [10.771, 7.265, 3.447], [4.2, 10.856, 14.049], [8.945, 1.679, 6.555], [0.215, 11.533, 12.101], [4.042, 14.331, 13.432], [9.645, 12.183, 9.562], [2.506, 0.832, 8.684], [6.978, 4.818, 0.071], [0.696, 3.362, 13.457], [9.271, 6.198, 6.399], [1.079, 5.315, 8.957], [8.424, 3.181, 9.562], [11.958, 3.919, 10.925], [12.948, 8.95, 13.363], [0.387, 13.051, 6.66], [4.83, 7.608, 9.647], [9.621, 14.0, 3.566], [6.594, 0.58, 1.516]], "Te": [[7.954, 9.55, 14.351], [2.923, 2.164, 2.136], [13.664, 9.51, 4.797], [0.129, 7.362, 7.643], [1.08, 6.587, 0.945], [5.552, 10.743, 7.255], [7.823, 9.501, 8.1], [2.227, 13.917, 2.673], [11.212, 9.319, 9.978], [6.772, 12.415, 11.419], [9.314, 3.274, 2.91], [4.507, 13.749, 9.351], [6.748, 2.396, 3.296], [10.725, 11.87, 12.771], [3.548, 4.939, 12.95], [1.403, 6.602, 5.19], [14.13, 14.147, 0.26], [12.239, 4.305, 5.871], [3.474, 5.17, 3.423], [11.783, 11.424, 1.904], [7.324, 9.704, 11.666], [2.828, 2.674, 10.464], [9.432, 13.919, 14.125], [3.659, 13.394, 5.045], [1.085, 2.457, 5.68]]}}, "structure_relaxed_by_dft": {"cubic_cell_side_angstrom": 14.521, "positions_angstrom": {"As": [[1.355, 6.25, 12.825], [3.736, 7.393, 7.518], [9.472, 12.428, 1.884], [0.355, 9.945, 10.449], [12.197, 11.648, 4.506], [0.051, 4.665, 4.43], [7.538, 3.583, 7.561], [12.598, 6.643, 12.781], [5.357, 1.755, 14.423], [11.627, 13.313, 10.806], [11.637, 6.951, 5.595], [8.718, 5.538, 1.612], [4.728, 7.285, 12.943], [4.785, 11.465, 3.481], [13.048, 14.045, 7.771], [7.686, 13.526, 4.626], [5.742, 12.671, 13.96], [7.983, 14.238, 7.072], [4.588, 4.137, 9.251], [11.638, 2.414, 0.218], [5.593, 9.643, 1.137], [12.728, 7.215, 10.327], [1.223, 10.843, 3.384], [11.011, 5.661, 9.576], [6.296, 10.03, 4.86], [3.001, 5.008, 7.545], [13.681, 8.491, 1.216], [8.366, 3.526, 13.135], [7.559, 4.864, 11.2], [13.424, 1.762, 13.027], [0.131, 3.955, 1.377], [6.921, 7.197, 8.632], [3.044, 12.285, 10.942], [3.366, 2.746, 4.6], [11.52, 2.163, 9.424], [9.284, 6.697, 11.056], [8.694, 7.779, 4.454], [13.658, 13.761, 4.525]], "Se": [[1.002, 13.551, 11.068], [12.124, 0.638, 5.812], [13.18, 10.658, 8.876], [10.232, 6.438, 13.244], [8.37, 11.207, 4.729], [5.853, 6.639, 6.521], [5.434, 2.427, 7.739], [10.593, 0.879, 11.312], [12.925, 1.269, 1.964], [13.791, 1.413, 9.138], [7.12, 6.511, 3.131], [6.792, 1.786, 12.457], [0.85, 10.175, 1.073], [4.632, 7.467, 0.824], [2.568, 8.276, 12.39], [10.014, 13.03, 7.458], [12.34, 4.594, 0.913], [2.187, 10.801, 9.195], [3.221, 9.622, 3.942], [10.784, 7.401, 3.309], [4.227, 10.795, 14.04], [8.907, 1.893, 6.531], [0.215, 11.651, 12.235], [4.078, 14.367, 13.591], [9.749, 12.26, 9.685], [2.563, 0.855, 8.602], [6.928, 4.764, 0.131], [0.73, 3.206, 13.645], [9.397, 6.396, 6.371], [1.084, 5.323, 9.0], [8.511, 3.197, 9.744], [12.13, 3.985, 10.881], [13.069, 8.911, 13.428], [0.502, 13.384, 6.507], [4.828, 7.677, 9.703], [9.785, 14.133, 3.589], [6.698, 0.575, 1.548]], "Te": [[7.968, 9.582, 14.453], [2.862, 1.951, 2.164], [13.877, 9.618, 4.75], [0.118, 7.417, 7.763], [1.097, 6.524, 1.043], [5.537, 10.868, 7.233], [7.786, 9.7, 8.265], [2.246, 13.812, 2.78], [11.25, 9.378, 10.036], [6.724, 12.477, 11.487], [9.32, 3.318, 2.954], [4.5, 13.834, 9.412], [6.786, 2.387, 3.322], [10.773, 11.94, 12.898], [3.585, 4.88, 13.05], [1.416, 6.804, 5.289], [13.801, 14.217, 0.119], [12.322, 4.435, 5.733], [3.468, 5.086, 3.47], [12.008, 11.564, 1.888], [7.393, 9.762, 11.763], [2.787, 2.625, 10.457], [9.418, 13.95, 14.236], [3.846, 13.401, 5.019], [0.943, 2.551, 5.64]]}}, "run_times": ["melt and quench on a learned NEP in LAMMPS, and an anneal on PET-MAD-S 1.6, 6 runs (100 atoms): 778 to 1,245 s each on 4 vCPUs (AMD EPYC, Intel Xeon).", "r²SCAN+rVV10 relaxation in VASP, 6 runs (100 atoms): 669 to 1,656 s each on 16 vCPUs (AMD EPYC, Intel Xeon).", "r²SCAN response to a field in VASP, with no result, 2 runs: 72 to 80 s each on 16 vCPUs (Intel Xeon).", "r²SCAN+rVV10 elastic constants in VASP, 6 runs (100 atoms): 690 to 1,148 s each on 16 vCPUs (AMD EPYC, Intel Xeon).", "HSE06 levels in VASP, 4 runs (100 atoms): 144 to 253 s each on 16 vCPUs (AMD EPYC, Intel Xeon).", "r²SCAN optical spectrum in VASP, 4 runs (100 atoms): 429 to 858 s each on 16 vCPUs (AMD EPYC, Intel Xeon).", "r²SCAN response to a field in VASP, 2 runs (100 atoms): 1,761 to 1,858 s each on 16 vCPUs (AMD EPYC).", "r²SCAN+rVV10 force constants in VASP, 2 runs (100 atoms): 474 to 525 s each on 16 vCPUs (AMD EPYC, Intel Xeon)."]}